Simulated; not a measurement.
{"formula": "Rb2BeCl4", "space_group": "P2_1/m", "property": "relaxed structure and formation energy", "method": {"name": "r²SCAN+rVV10", "program": "dft"}, "notes": ["The hull is built from a list of measured and predicted phases of these elements, in the same method. Most of those were relaxed by a learned potential and then loosely by DFT, which in a few left the potential's cell as it was.", "A label such as Rb1 counts that element's sites, in the structure's order.", "The formation energy is relative to bcc Rb, hcp Be and Cl₂ molecules.", "The gap of a halide in r²SCAN+rVV10 is typically 25 to 35% too narrow, by our tests."], "caution": "Some of these results are doubtful; see the notes after them.", "structure": {"cell": {"a": 6.513, "b": 6.812, "c": 9.153, "beta": 110.02}, "sites": [["Rb", "2e", 0.1985, 0.25, 0.0289], ["Rb", "2e", 0.3448, 0.25, 0.6011], ["Be", "2e", 0.8284, 0.25, 0.2294], ["Cl", "2e", 0.6082, 0.25, 0.3413], ["Cl", "2e", 0.6729, 0.25, 0.9895], ["Cl", "4f", -0.0202, 0.5093, 0.7132]], "relaxed_in": "r²SCAN+rVV10", "before_relaxation": {"source": "a calculated one, made by putting other elements into a structure from the Materials Project or the Crystallography Open Database and relaxing it with the learned potential PET-OMat", "space_group": "P2_1/m", "cell": {"a": 7.042, "b": 6.972, "c": 9.492, "beta": 103.85}, "sites": [["Rb", "2e", 0.2188, 0.25, 0.0367], ["Rb", "2e", 0.2722, 0.25, 0.5514], ["Be", "2e", 0.8036, 0.25, 0.2172], ["Cl", "2e", 0.5961, 0.25, 0.3371], ["Cl", "2e", 0.6815, 0.25, 0.9996], ["Cl", "4f", 0.0208, 0.5146, 0.7325]]}}, "values": {"formation_energy_eV_per_atom": -2.128, "energy_above_hull_meV_per_atom": 13, "cohesive_energy_eV_per_atom": 3.67, "band_gap_eV": 6.11, "gap_is_direct": false, "least_direct_gap_eV": 6.14, "density_g_per_cm3": 2.8, "volume_Å3_per_atom": 27.25, "magnetic_order": "none", "dimensions_of_bonding": 3, "is_polar": false, "nearest_neighbours_Å": {"Be–Cl": 2.02, "Rb–Cl": 3.17}, "neighbours": {"Rb1": "9 Cl at 3.17 to 3.53 Å and 1 Be at 3.49 Å", "Rb2": "8 Cl at 3.36 to 3.46 Å", "Be": "4 Cl (2 at 2.02, 1 at 2.03 and 1 at 2.08 Å) [BeCl₄ tetrahedron]", "Cl1": "1 Be at 2.03 Å and 4 Rb (1 at 3.17, 1 at 3.37 and 2 at 3.44 Å)", "Cl2": "1 Be at 2.08 Å and 5 Rb at 3.23 to 3.53 Å", "Cl3": "1 Be at 2.02 Å and 4 Rb (1 at 3.27, 1 at 3.36 and 2 at 3.39 Å)"}, "lowest_mixture_of_other_formulas": [{"formula": "Rb3BeCl5", "space_group": "I4/mcm", "share_of_atoms": 0.643, "formation_energy_eV_per_atom": -2.177, "structure_is_from": "Alexandria"}, {"formula": "RbBeCl3", "space_group": "C2/m", "share_of_atoms": 0.357, "formation_energy_eV_per_atom": -2.015, "structure_is_from": "OQMD"}], "energy_above_that_mixture_meV_per_atom": -9}, "notes_on_the_results": {"notes": ["DFT reaches this structure both by itself and after a learned potential has taken the relaxation's first steps. No distortion of lower symmetry was looked for, except any that an order of spins or orbitals brings, so the crystal may be unstable against one.", "The crystal's relaxation moved far from the starting structure.", "The crystal lies 13 meV per atom above another structure of this formula, one built by analogy with a form of Rb₂ZnCl₄, in space group Pnma. That structure has a formation energy of −2.140 eV per atom and 26.7 Å³ per atom, and is listed with 28 atoms in its primitive cell. On its own mesh of k-points, that structure's gap is 6.2 eV in r²SCAN+rVV10.", "No moments survive from a start with parallel spins.", "The band gap is indirect, from the zone-boundary point k = (0.5, 0, 0) to Γ. The least direct gap lies at Γ. Here k is in the reciprocal axes of the conventional cell."], "on_the_method": {"known_error": "On compounds with a large volume per atom in our tests, it missed measured formation enthalpies by 0.06 eV per atom and volumes by 1.7% on average. Its competing phases and elements may have used any of our builds. Put on one zero, their energies agreed within 0.13 meV per atom in nine of ten, but about one magnetic run in fifty ended in another state."}}, "run_times": {"relaxation_and_ground_state": ["The learned potential PET-MAD, first guess at the structure, which DFT may not use (14 atoms): 13 s on 4 vCPUs (Intel Xeon).", "r²SCAN+rVV10 single point, 2 runs (14 atoms, 24 k-points, spin-polarised): 18 to 19 s each on 4 vCPUs (Intel Xeon).", "r²SCAN+rVV10 single point (14 atoms, 96 k-points): 7 s on 16 vCPUs (Intel Xeon).", "r²SCAN+rVV10 relaxation, 3 runs (14 atoms): from 5 s (3×3×3 k-mesh, 2 steps) to 11 s (24 k-points, 6 steps) on 16 vCPUs (Intel Xeon), summing to 24 s.", "r²SCAN+rVV10 single point with band energies, 2 runs (14 atoms, 24 k-points): 6 s (bands at 25 k-points) and 12 s (bands at 85 k-points) on 16 vCPUs (Intel Xeon).", "Together these used 16 vCPU-minutes."]}}